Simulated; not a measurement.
{"formula": "BiMgVO5", "space_group": "P2_1/c", "property": "Seebeck coefficient against doping and temperature", "of": {"carriers": "electrons"}, "method": {"name": "Boltzmann equation at a constant relaxation time, on HSE06's bands with spin–orbit coupling, as our own script fitted them to its levels and r²SCAN's", "program": "The DFT code and BoltzTraP2 26.3.1", "known_error": "In our only tests with gaps over 1 eV in r²SCAN, on three oxides and TiCoSb, whose gaps reach 2.2 eV, it fell short of all 14 measured coefficients, typically by a third. Our checks add no k-points between the lines that a note describes, so a value can occasionally be off by several times what they show, above all where many bands cross near an edge, as in a supercell."}, "notes": ["Each mass is that of one parabolic band with as many electrons and the same conductivity or Seebeck coefficient.", "The values without an axis are for grains of all orientations side by side. In so low a symmetry the axes are the conductivity's principal ones, which are found anew at each doping and temperature.", "While one sign of carrier conducts, the coefficient depends on how the relaxation time changes with energy, and not on its length. The second set of values has scattering in proportion to the density of states, which in doped crystals missed measurements by more, nearly always falling short, and sometimes had the wrong sign.", "Doping only moves the Fermi level in the static crystal's bands, which is crude at 10²¹ per cm³. Phonon drag and polarons are left out, and whether the crystal can be so doped or so heated isn't calculated.", "The remaining notes are on the crystal's structure and ground state.", "With spin–orbit coupling a gap in r²SCAN is usually too narrow, so it needn't be nearer the real one than the gap without."], "caution": "Some of these results are doubtful; see the notes after them.", "values": {"net_doping_per_cm3": [1e+18, 1e+19, 1e+20, 1e+21], "seebeck_coefficient_microvolt_per_K": {"300 K": [-726, -528, -330, -135], "600 K": [-772, -574, -375, -174], "900 K": [-796, -598, -399, -198]}, "seebeck_coefficient_with_scattering_by_density_of_states_microvolt_per_K": {"300 K": [-691, -493, -298, -125], "600 K": [-765, -566, -368, -173], "900 K": [-795, -597, -398, -200]}, "seebeck_coefficient_by_axis_microvolt_per_K": {"best conducting": {"300 K": [-725, -526, -329, -132], "600 K": [-763, -564, -365, -162], "900 K": [-782, -583, -384, -182]}, "second": {"300 K": [-735, -537, -339, -147], "600 K": [-791, -592, -394, -195], "900 K": [-818, -620, -421, -222]}, "third": {"300 K": [-714, -516, -317, -123], "600 K": [-782, -584, -386, -192], "900 K": [-815, -617, -418, -221]}}, "conductivity_over_relaxation_time_1e18_per_ohm_m_s": {"300 K": [0.0062, 0.061, 0.6, 5.2], "600 K": [0.0043, 0.043, 0.42, 3.8], "900 K": [0.0033, 0.033, 0.32, 3.0]}, "conductivity_over_relaxation_time_by_axis_1e18_per_ohm_m_s": {"best conducting": {"300 K": [0.012, 0.12, 1.2, 10], "600 K": [0.008, 0.08, 0.79, 7.0], "900 K": [0.0058, 0.058, 0.57, 5.1]}, "second": {"300 K": [0.0045, 0.045, 0.44, 3.9], "600 K": [0.0035, 0.034, 0.34, 3.2], "900 K": [0.0029, 0.029, 0.29, 2.7]}, "third": {"300 K": [0.002, 0.02, 0.19, 1.5], "600 K": [0.0013, 0.013, 0.13, 1.2], "900 K": [0.0011, 0.011, 0.11, 1.0]}}, "fermi_level_above_the_conduction_band_bottom_eV": {"300 K": [-0.16, -0.1, -0.04, 0.03], "600 K": [-0.38, -0.26, -0.14, -0.01], "900 K": [-0.6, -0.42, -0.25, -0.05]}, "conductivity_mass_in_electron_masses": {"300 K": [4.6, 4.6, 4.7, 5.4], "600 K": [6.6, 6.6, 6.7, 7.4], "900 K": [8.7, 8.7, 8.7, 9.5]}, "seebeck_mass_in_electron_masses": {"300 K": [6.1, 6.1, 6.0, 5.3], "600 K": [4.3, 4.3, 4.3, 3.8], "900 K": [3.5, 3.5, 3.4, 3.2]}, "highest_power_factor_over_relaxation_time_1e10_W_per_m_K2_s": {"300 K": 11, "600 K": 12, "900 K": 12}, "doping_at_that_power_factor_per_cm3": {"300 K": 6e+20, "600 K": 8e+20, "900 K": 1e+21}, "seebeck_coefficient_at_that_power_factor_microvolt_per_K": {"300 K": -184, "600 K": -195, "900 K": -198}, "gap_of_these_bands_eV": 4.25}, "structure": {"cell": {"a": 5.31, "b": 11.605, "c": 7.847, "beta": 113.03}, "sites": [["Bi", "4e", 0.0656, 0.0947, 0.1796], ["Mg", "4e", 0.4491, 0.079, 0.8236], ["V", "4e", 0.1897, 0.6492, 0.9732], ["O", "4e", 0.1493, 0.1729, 0.6311], ["O", "4e", 0.2373, 0.0261, 0.9837], ["O", "4e", 0.2569, 0.5731, 0.1741], ["O", "4e", 0.2958, 0.5699, 0.8261], ["O", "4e", 0.3261, 0.7145, 0.5155]], "relaxed_in": "r²SCAN", "starting_structure": "a calculated one from the Materials Project"}, "ground_state": {"method": "r²SCAN", "program": "dft", "energy_above_hull_meV_per_atom": 0, "magnetic_order": "none"}, "notes_on_the_results": {"notes": ["The bands are r²SCAN's, corrected by a fit to HSE06's own levels at 37 k-points. Near the edges the fit misses a point that is left out of it by about 4 meV, on average.", "The bands have a gap of 4.25 eV, against a gap of 3.36 eV in r²SCAN with spin–orbit coupling.", "Within 0.3 eV of their bottom, the conduction bands have minima at the zone-boundary point k = (0.5, 0, 0) (one valley), at a point near k = (0.08, 0, −0.33) (2 valleys, 0.01 eV higher) and at a point near k = (0.14, 0.5, −0.07) (2 valleys, 0.13 eV higher). Here k is in the reciprocal axes of the conventional cell. Valleys with a barrier of under 15 meV between them count as one. Where two bands cross, the interpolation can make the crossing look like a valley.", "The sums count the calculated bands' states within 1.2 eV of the band edges, with BoltzTraP2's limit on the Fermi function's argument (fd._FD_XMAX) set to 60. For the second set, our script finds the mean squared velocity at each energy in bins of 0.005 meV, on up to eight randomly shifted k-meshes.", "BoltzTraP2 interpolated the bands from 495 k-points that symmetry leaves distinct, and misses further points near the edges by about 2 meV. The crystal's lattice planes lie up to 11.6 Å apart, so each k-point near a band edge was put on a line of 12 across the zone, at right angles to those planes. As a check, the sums were repeated with lines of half as many, and with a Fourier series that is smoother from one line to the next, each time with other random shifts. That changes the given tables of Seebeck coefficients and conductivities by 3% or less, with a coefficient's size taken as at least 86 μV/K and at most 500.", "The highest power factor is sought among the dopings of 10¹⁷ to 10²¹ per cm³ that give the coefficient the carriers' own sign, and leave the Fermi level within 0.5 eV of the gap. At 900 K it is still rising at one of those limits.", "The remaining notes are on the crystal's structure and ground state.", "Learned potentials relaxed some other structures of this formula and put them higher, and DFT didn't calculate them, so one may still be lower.", "The ground state's band edges weren't searched for again with spin–orbit coupling, so its gap with that may be too wide.", "Without spin–orbit coupling, a wide gap in r²SCAN of an oxide of Bi is typically within about 10% of the measured edge of absorption."]}, "run_times": {"this_property": ["r²SCAN+SOC single point with band energies, 8 runs (32 atoms, 24 k-points): from 27 s (bands at 5 k-points) to 71 s (bands at 43 k-points) on 16 vCPUs (AMD EPYC), summing to 7.1 min.", "Gaussian-process model of a hybrid's correction to the bands, 3 runs: 2 s each on 4 vCPUs (AMD EPYC), summing to 6 s.", "HSE06+SOC single point with band energies, 5 runs (32 atoms, 12 k-points, bands at 6 k-points, light settings): 2.4 to 2.8 min each on 32 vCPUs (AMD EPYC), summing to 13 min.", "r²SCAN+SOC single point with band energies, 7 runs (32 atoms, 24 k-points): from 61 s (bands at 49 k-points) to 3.8 min (bands at 48 k-points) on 16 vCPUs (Intel Xeon), summing to 17 min.", "BoltzTraP2, band interpolation and Boltzmann transport, 3 runs (32 atoms, 25 bands): from 16 s (495 irreducible k-points) to 21 s (262 irreducible k-points) on 4 vCPUs (AMD EPYC), summing to 55 s.", "BoltzTraP2, band interpolation and search for valleys (32 atoms, 25 bands, 163 irreducible k-points): 3 s on 4 vCPUs (AMD EPYC).", "Together these used 13 vCPU-hours."]}}